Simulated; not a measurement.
{"formula": "BaNi6As2", "space_group": "P4/mmm", "property": "relaxed structure and formation energy", "method": {"name": "r²SCAN", "program": "dft", "known_error": "On magnetic metals in our tests, it missed measured formation enthalpies by 0.08 eV per atom and volumes by 2% on average. Its competing phases and elements may have used any of our builds. Put on one zero, their energies agreed within 0.13 meV per atom in nine of ten, but about one magnetic run in fifty ended in another state."}, "notes": ["A learned potential took the relaxation's first steps, and DFT finished it. No distortion of lower symmetry was looked for, except any that an order of spins or orbitals brings, so the crystal may be unstable against one.", "The hull is built from a list of measured and predicted phases of these elements, in the same method. Most of those were relaxed by a learned potential and then loosely by DFT, which in a few left the potential's cell as it was.", "In our tests the cohesive energies of 22 transition metals missed by 0.4 eV per atom on average, and a compound carries its elements' errors in proportion.", "The states at the Fermi level are averaged over about 0.1 eV.", "A label such as Ni1 counts that element's sites, in the structure's order.", "The formation energy is relative to bcc Ba, ferromagnetic fcc Ni and black As (not its usual form).", "Our list of phases has no other structure of this formula, so none was compared.", "r²SCAN can give a metal moments that are too large, or that the real one lacks, and can choose the wrong order."], "caution": "Some of these results are doubtful; see the notes after them.", "structure": {"cell": {"a": 4.014, "c": 8.825}, "sites": [["Ba", "1a", 0, 0, 0], ["Ni", "1b", 0, 0, 0.5], ["Ni", "1d", 0.5, 0.5, 0.5], ["Ni", "4i", 0, 0.5, 0.3467], ["As", "2h", 0.5, 0.5, 0.2146]], "relaxed_in": "r²SCAN", "before_relaxation": {"source": "a calculated one from the Alexandria database", "space_group": "P4/mmm", "cell": {"a": 4.032, "c": 8.937}, "sites": [["Ba", "1a", 0, 0, 0], ["Ni", "1b", 0, 0, 0.5], ["Ni", "1d", 0.5, 0.5, 0.5], ["Ni", "4i", 0, 0.5, 0.3421], ["As", "2h", 0.5, 0.5, 0.211]]}}, "values": {"formation_energy_eV_per_atom": -0.342, "energy_above_hull_meV_per_atom": 83, "cohesive_energy_eV_per_atom": 4.31, "band_gap_eV": 0.0, "states_at_fermi_level_per_eV_per_atom": 0.81, "unenhanced_sommerfeld_coefficient_mJ_per_K2_per_mol_of_atoms": 1.92, "density_g_per_cm3": 7.46, "volume_Å3_per_atom": 15.8, "magnetic_order": "ferromagnetic", "kind_of_order_is_decided_in_this_method": false, "net_moment_μB_per_formula_unit": 1.98, "dimensions_of_bonding": 3, "is_polar": false, "nearest_neighbours_Å": {"Ni–As": 2.32, "Ni–Ni": 2.42, "Ba–As": 3.41}, "neighbours": {"Ba": "8 As at 3.41 Å [BaAs₈ cube]", "Ni1": "12 Ni (8 at 2.42 and 4 at 2.84 Å) [distorted cuboctahedron]", "Ni2": "12 Ni (8 at 2.42 and 4 at 2.84 Å) and 2 As at 2.52 Å", "Ni3": "2 As at 2.32 Å and 9 Ni (4 at 2.42, 1 at 2.71 and 4 at 2.84 Å)", "As": "5 Ni (4 at 2.32 and 1 at 2.52 Å) and 4 Ba at 3.41 Å"}, "shortest_distances_of_other_pairs_Å": {"Ba–Ni": 3.66}, "lowest_mixture_of_other_formulas": [{"formula": "BaNi9As5", "space_group": "P6_3/mmc", "share_of_atoms": 0.476, "formation_energy_eV_per_atom": -0.484, "structure_is_from": "the Materials Project"}, {"formula": "Ni", "share_of_atoms": 0.381}, {"formula": "Ba5As4", "space_group": "Cmce", "share_of_atoms": 0.143, "formation_energy_eV_per_atom": -1.357, "structure_is_by_analogy": true}], "energy_above_that_mixture_meV_per_atom": 83}, "notes_on_the_results": {"notes": ["Through its 8 As, Ba shares faces with 4 Ba, and edges with 4 Ba. That count leaves out Ni.", "The magnetic order is undecided, since the lowest states are too close to rank with confidence."]}, "run_times": {"relaxation_and_ground_state": ["The learned potential PET-OMat, first guess at the structure, which DFT may not use (9 atoms): 12 s on 4 vCPUs (Intel Xeon).", "r²SCAN single point, 7 runs (9 atoms): from 12 s (294 k-points, light settings) to 39 s (576 k-points, spin-polarised) on 4 vCPUs (AMD EPYC), summing to 2.5 min.", "r²SCAN single point, 7 runs (spin-polarised): from 9 s (18 atoms, 150 k-points, light settings) to 57 s (36 atoms, 96 k-points, light settings) on 16 vCPUs (AMD EPYC), summing to 2.5 min.", "r²SCAN relaxation (9 atoms, 294 k-points, spin-polarised, 6 steps): 18 s on 16 vCPUs (AMD EPYC).", "r²SCAN single point with band energies (9 atoms, 576 k-points, bands at 160 k-points, spin-polarised): 24 s on 16 vCPUs (AMD EPYC).", "Together these used 62 vCPU-minutes."]}}